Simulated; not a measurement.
{"formula": "RuIr6Ga", "space_group": "P4/mmm", "property": "Mössbauer parameters", "of": {"nucleus": "99Ru"}, "method": {"name": "r²SCAN", "program": "dft", "known_error": "In our tests its isomer shifts missed 11 measured ones by 0.06 mm/s on average, of a range of 1.9."}, "notes": ["The parameters are for atoms at rest. Velocities are for the γ ray of 89.4 keV. The coupling is eQVzz, for the excited level's tabulated quadrupole moment Q of +231 mb (Stone, IAEA, INDC(NDS)-0833, 2021).", "The isomer shift is against Ru metal, from the density at the nucleus by a straight line that is fitted to the measured shifts of 11 sites. Four of those are complex ions, which we calculated in salts of our own choice. We haven't compared this nucleus's calculated couplings with measured ones.", "Spin–orbit coupling is left out, which can move the gradients at and beside Ir. In our tests it moved some heavy elements' by next to nothing, and Bi's in Bi₂Se₃ by over half."], "values": {"sites": {"Ru": {"isomer_shift_mm_per_s": -0.15, "quadrupole_coupling_mm_per_s": -0.1, "Vzz_1e21_V_per_m2": -1.3, "asymmetry": 0, "Vzz_axis": "along c"}}}, "structure": {"cell": {"a": 3.832, "c": 7.686}, "sites": [["Ru", "1a", 0, 0, 0], ["Ir", "1c", 0.5, 0.5, 0], ["Ir", "1d", 0.5, 0.5, 0.5], ["Ir", "4i", 0, 0.5, 0.2444], ["Ga", "1b", 0, 0, 0.5]], "relaxed_in": "r²SCAN", "starting_structure": "a calculated one from the Alexandria database"}, "ground_state": {"method": "r²SCAN", "program": "dft", "energy_above_hull_meV_per_atom": 32, "magnetic_order": "none"}, "notes_on_the_results": {"notes": ["By Löwdin's projections, Ru's d orbitals hold 7.16 electrons, and dxy + dx²−y² − (dxz + dyz)/2 − dz² is 0.00, with z along the axis of Vzz. These counts move charge from anions to cations, so they compare only between sites with like neighbours, and to about 0.03 electron. A positive imbalance makes Vzz more positive, but uneven p orbitals, which aren't counted, often outweigh it."]}, "run_times": {"this_property": ["r²SCAN single point with electric field gradients (8 atoms, 3,388 k-points): 14 s on 16 vCPUs (AMD EPYC).", "r²SCAN single point with electric field gradients (8 atoms, 1,620 k-points): 32 s on 4 vCPUs (AMD EPYC).", "r²SCAN single point (8 atoms, 810 k-points): 24 s on 4 vCPUs (AMD EPYC).", "Together these used 7.5 vCPU-minutes."]}}